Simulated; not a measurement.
{"formula": "Pr2Fe2Si2C", "space_group": "C2/m", "property": "magnetic ground state among collinear orders", "method": {"name": "r²SCAN", "program": "our DFT code", "known_error": "On metals of V to Ni other than oxides and halides in our tests, it told rightly whether a magnet has a net moment or is an antiferromagnet in 82 of 96, made strong magnets' net moments 14% too large on average, and gave moments to 13 of 22 that have no magnetic order. Its competing phases and elements may have used one too. Put on one zero, their energies agreed within 0.13 meV per atom in nine of ten, but about one magnetic run in fifty ended in another state."}, "notes": ["The moments are spins alone, and a site's is that within a sphere whose radius is about 0.4 of its atom's shortest bond.", "Pr is calculated as trivalent, with its 4f electrons held in the core, so their moment and levels are left out. Its PAW file is pslibrary's, regenerated with an added f projector that was set by agreement with VASP.", "r²SCAN can give a metal moments that are too large, or that the real one lacks, and can choose the wrong order."], "caution": "Some of these results are doubtful; see the notes after them.", "values": {"magnetic_order_without_4f_moments": "antiferromagnetic", "kind_of_order_is_decided_in_this_method": true, "net_moment_without_4f_moments_μB_per_formula_unit": 0.0, "site_moments_without_4f_moments_μB": {"Fe": [1.64, -1.64]}, "list_of_orders": [{"order": "the ground state's order (spins opposed in half of the Fe–Fe pairs at 3.06 Å, all at 3.62 Å and none at 5.43 Å)", "energy_meV_per_magnetic_atom": -142}, {"order": "spins opposed in half of the Fe–Fe pairs at 3.06 Å, all at 3.62 Å and 1/3 at 5.43 Å", "energy_meV_per_magnetic_atom": -123}, {"order": "spins opposed in all of the Fe–Fe pairs at 3.06 Å, all at 3.62 Å and all at 5.43 Å", "energy_meV_per_magnetic_atom": -98}, {"order": "spins opposed in none of the Fe–Fe pairs at 3.06 Å, all at 3.62 Å and all at 5.43 Å", "energy_meV_per_magnetic_atom": -75}, {"order": "no moments", "energy_meV_per_magnetic_atom": 0}]}, "structure": {"cell": {"a": 11.096, "b": 4.061, "c": 7.111, "beta": 129.77}, "sites": [["Pr", "4i", 0.4426, 0, 0.7022], ["Fe", "4i", 0.1938, 0, 0.0906], ["Si", "4i", 0.1778, 0, 0.7433], ["C", "2a", 0, 0, 0]], "relaxed_in": "r²SCAN", "starting_structure": "a calculated one from the Open Quantum Materials Database"}, "ground_state": {"method": "r²SCAN", "program": "our DFT code", "energy_above_hull_meV_per_atom": 0}, "notes_on_the_results": {"notes": ["By their coarse meshes of k-points, the list's energies can be several meV off.", "Spins are opposed in half of the Fe–Fe pairs at 3.06 Å and in all at 3.62 Å. The spins form (110) layers 1.4 to 2.2 Å apart, two up and two down.", "This is the lowest state found from 27 collinear starts. The list's distances and energies, per Fe, are from rougher runs with fewer k-points, on one structure close to the final one. With the two compared states relaxed and with the full k-points, this state lies 77 meV per Fe below the state without moments. The list leaves out further states, from −63 up.", "In its magnetic order, a distortion strains the crystal by up to 0.4% and shifts atoms by up to 0.03 Å, which is averaged out in the structure that is given."]}}